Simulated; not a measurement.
{"formula": "Na3VSe4", "space_group": "P-43m", "property": "effective masses", "method": {"name": "r²SCAN+rVV10 without spin–orbit coupling or phonons, as the bare bands' conductivity masses, averaged over each edge's carriers at 300 K", "program": "The DFT code and BoltzTraP2 26.3.1"}, "notes": ["The distance to the next band is the least at one k-point, among the states within 0.1 eV of the edge.", "The remaining notes are on the crystal's structure and ground state.", "The gap in r²SCAN+rVV10 is typically 20 to 30% too narrow, by our tests."], "caution": "Some of these results are doubtful; see the notes after them.", "values": {"electron_mass_mₑ": 4.0, "electron_density_of_states_mass_mₑ": 5.6, "effective_density_of_conduction_states_at_300_K_per_cm3": 3.3e+20, "conduction_bottom_at": "Γ", "distance_to_the_next_conduction_band_eV": 0.0, "hole_mass_mₑ": 4.3, "hole_density_of_states_mass_mₑ": 8.0, "effective_density_of_valence_states_at_300_K_per_cm3": 5.7e+20, "valence_top_at": "M", "distance_to_the_next_valence_band_eV": 0.0}, "structure": {"cell": {"a": 6.999}, "sites": [["Na", "3c", 0, 0.5, 0.5], ["V", "1b", 0.5, 0.5, 0.5], ["Se", "4e", 0.3112, 0.3112, 0.3112]], "relaxed_in": "r²SCAN+rVV10", "starting_structure": "a calculated one from the Open Quantum Materials Database"}, "ground_state": {"method": "r²SCAN+rVV10", "program": "dft", "energy_above_hull_meV_per_atom": 101, "magnetic_order": "none"}, "notes_on_the_results": {"notes": ["Two bands meet at the conduction bottom, to within 5 meV.", "The remaining notes are on the crystal's structure and ground state.", "The crystal lies 101 meV per atom above another structure of this formula, one from our own calculations in space group P-42_1c."], "on_the_method": {"known_error": "We have no test on bands as narrow as its electrons' and holes', whose masses depend strongly on the functional, and whose real carriers often hop as small polarons."}}, "run_times": {"this_property": ["r²SCAN+rVV10 single point with band energies (8 atoms, 32 k-points, bands at 19 k-points): 12 s on 4 vCPUs (Intel Xeon).", "r²SCAN+rVV10 single point with band energies, 4 runs (8 atoms, 32 k-points): from 8 s (bands at 106 k-points) to 34 s (bands at 320 k-points) on 16 vCPUs, summing to 83 s.", "BoltzTraP2, band interpolation and Boltzmann transport (8 atoms, 5 bands, 148 irreducible k-points): 3 s on 4 vCPUs (Intel Xeon).", "Together these used 23 vCPU-minutes."]}}